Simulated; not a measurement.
{"formula": "Fe16SiC4", "space_group": "C2/m", "property": "electric field gradients and quadrupole couplings", "method": {"name": "r²SCAN", "program": "dft", "known_error": "In our tests on 74 crystals, none a known magnet or with a U, 83 quadrupole couplings lay typically 10% from the measured ones, but small ones can be far off, and in four salts with nearly degenerate d orbitals Fe's Mössbauer splittings were mostly 1.6 to 3 times too large."}, "notes": ["The gradients are for atoms at rest. Vzz is the tensor's principal value of largest size. A site's number counts its element's sites in the structure's order.", "The gradients are those of the magnetic state, whose order, uneven filling of the orbitals or slight distortion can give a site a gradient or an asymmetry that the structure's symmetry forbids. Where it makes a site's atoms differ, the largest is given.", "The remaining notes are on the crystal's structure and ground state.", "r²SCAN puts the magnetic metals Cr, Fe and Co too low in energy beside many of their compounds, so one that has been made can seem unstable, most of all where that element is among its competing phases.", "r²SCAN can give a metal moments that are too large, or that the real one lacks, and can choose the wrong order."], "caution": "Some of these results are doubtful; see the notes after them.", "values": {"sites": {"Fe1": {"Vzz_1e21_V_per_m2": -2.01, "asymmetry": 0.07}, "Fe2": {"Vzz_1e21_V_per_m2": 1.69, "asymmetry": 0.81}, "Fe3": {"Vzz_1e21_V_per_m2": -0.98, "asymmetry": 0.82}, "Fe4": {"Vzz_1e21_V_per_m2": 2.2, "asymmetry": 0.35}, "Fe5": {"Vzz_1e21_V_per_m2": 2.04, "asymmetry": 0.49}, "Fe6": {"Vzz_1e21_V_per_m2": 2.02, "asymmetry": 0.44}, "Si": {"Vzz_1e21_V_per_m2": 1.38, "asymmetry": 0.42}, "C": {"Vzz_1e21_V_per_m2": 1.18, "asymmetry": 0.17, "Vzz_axis": "at 83° to its shortest bond (to Fe)"}}}, "structure": {"cell": {"a": 9.818, "b": 7.859, "c": 6.321, "beta": 117.91}, "sites": [["Fe", "4g", 0, 0.3299, 0], ["Fe", "4i", 0.1102, 0, 0.213], ["Fe", "4i", 0.292, 0, 0.6952], ["Fe", "4i", 0.3866, 0, 0.2539], ["Fe", "8j", 0.1151, 0.2622, 0.4603], ["Fe", "8j", 0.1508, 0.1576, 0.8715], ["Si", "2c", 0, 0, 0.5], ["C", "8j", 0.2074, 0.2257, 0.2194]], "relaxed_in": "r²SCAN", "starting_structure": "a guess, made by putting other elements into another crystal's structure, and relaxing or resizing it with learned potentials"}, "ground_state": {"method": "r²SCAN", "program": "dft", "energy_above_hull_meV_per_atom": 103, "magnetic_order": "ferromagnetic"}, "notes_on_the_results": {"notes": ["By Löwdin's projections, C's p orbital along the axis of Vzz holds 1.20 electrons, and the two across it 1.23 each on average. These counts move charge from anions to cations, so they compare only between sites with like neighbours, and to about 0.03 electron. In our tests an imbalance of under 0.2 electron followed the gradient poorly.", "At Fe1, Fe2, Fe3, Fe4, Fe5, Fe6 and Si, a coarser mesh of k-points may change the gradient by up to a quarter, or by 0.04 × 10²¹ V/m² where it is small.", "Where the asymmetry is near 1, Vzz's sign and axis say little."]}, "run_times": {"this_property": ["r²SCAN single point with electric field gradients, 2 runs (21 atoms, spin-polarised): 3.6 min (441 k-points) and 6.9 min (891 k-points) on 16 vCPUs (Intel Xeon).", "r²SCAN single point (21 atoms, 441 k-points, spin-polarised): 3.8 min on 16 vCPUs (Intel Xeon).", "Together these used 3.8 vCPU-hours."]}}